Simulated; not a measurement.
{"formula": "Y4Ti3GeO14", "space_group": "R-3m", "property": "point defect", "of": {"defect": "F on O's site", "site": ["O", "18h", 0.1362, 0.8638, 0.6949]}, "method": {"name": "HSE06 supercell at one k-point, with the atoms held where r²SCAN left them after a search in PBEsol, and corrected for its size", "program": "VASP 6.6.1, with our DFT code for the band gap and the permittivities, and pydefect 0.10.1 for the correction"}, "notes": ["Only the nearest neighbours are listed, so longer bonds may be left out.", "In such a compound of Ti, HSE06's gap may be too wide as well as too narrow, and the levels' depths err with it.", "The remaining notes are on the crystal's structure and ground state.", "In a wide-gap oxide of Ti, V, Nb, Ta, Mo or W, the gap in r²SCAN is typically 0 to 15% below the measured edge of absorption, by our tests."], "caution": "Some of these results are doubtful; see the notes after them.", "values": {"host_band_gap_eV": 4.49, "stable_charges": [1, 0], "further_charges_may_be_stable": true, "transition_levels": [{"charges": "+1/0", "above_valence_band_eV": 3.74, "below_conduction_band_eV": 0.75}]}, "structure": {"cell": {"a": 7.116, "c": 17.373}, "sites": [["Y", "3a", 0, 0, 0], ["Y", "9d", 0.5, 0, 0.5], ["Ti", "9e", 0.5, 0, 0], ["Ge", "3b", 0, 0, 0.5], ["O", "6c", 0, 0, 0.1255], ["O", "18h", 0.132, 0.868, 0.4435], ["O", "18h", 0.1362, 0.8638, 0.6949]], "relaxed_in": "r²SCAN", "starting_structure": "a guess, made by putting other elements into another crystal's structure, and relaxing or resizing it with learned potentials"}, "ground_state": {"method": "r²SCAN", "program": "our DFT code", "energy_above_hull_meV_per_atom": 6, "magnetic_order": "none"}, "notes_on_the_results": {"notes": ["Charges from +1 to −1 were calculated, in a supercell of 88 atoms whose images lie 10.1 Å apart. There, at one mean-value k-point, away from Γ, VASP relaxed eleven defect structures with PBEsol, and then, with r²SCAN, the best at each charge that the defect held. A relaxation stops, often at its first step in the second functional, once it is predicted to gain under 4 meV more in the first or 8 meV in the second, and that gain is counted. One that runs out of steps may have up to 50 meV left. The size correction (after Kumagai and Oba) uses a static permittivity of 42 to 103 by axis. Of three sites it is on the one that is lowest at a charge of +1, by 0.08 and 1.05 eV in PBEsol. Its other charges were started only there, and on another site its levels may differ.", "VASP then ran HSE06 on two of the defect's structures and on the perfect cell, with the atoms held. Those are the states that were stable in r²SCAN or might become so, and the hybrid hasn't tested any other charge. The valence-band top is the perfect cell's highest level, moved by r²SCAN's step from its k-point to the true top, and the gap of 4.5 eV is HSE06's by our DFT code.", "As the Fermi level rises through the gap, the defect's charge goes from +1 to 0. (+1/0) lies 3.74 eV above the valence-band top and 0.75 eV below the conduction-band bottom. No negative state was found to be stable in the gap (but no starting structure put a second electron into the first one's distortion).", "Counting from the valence-band top, the study from r²SCAN's energies, in the same gap, has (+1/0) at 3.77 eV. That study's energy at a charge of 0 isn't plain r²SCAN's, whose self-interaction tends to spread a carrier. The trapped electron's energy is taken from its orbital, as calculated in the same structure without that carrier.", "At a charge of +1, it has 2 Ti at 2.11 Å, 2 Y at 2.51 to 2.61 Å and 2 O at 2.57 Å, where O had 2 Ti at 1.96 Å, 2 Y at 2.43 to 2.48 Å and 2 O at 2.61 Å. At a charge of 0, with one unpaired electron and 91% of the atoms' spin on one Ti, it has 2 Ti at 2.08 to 2.14 Å and 2 Y at 2.47 to 2.58 Å, where O had 2 Ti at 1.96 Å and 2 Y at 2.43 to 2.48 Å.", "With self-interaction taken out, the study in r²SCAN traps an electron 0.72 eV from the conduction-band bottom, at a charge of 0. Methods can differ by half an eV or more on such a carrier, even on one structure.", "At a charge of −1 the extra electrons spread widely from each of the search's usual starting structures that settled in PBEsol, whose conduction band lies too low. So three distorted starting structures were relaxed again at a k-point where that band lies 0.09 eV higher. None gave a settled structure with those electrons localised in the gap. A DX centre isn't ruled out."], "on_the_method": {"known_error": "Twenty donors' levels were 0.13 eV from measured ones on average, but the eight deeper than 0.1 eV were 0.3 off and the worst 1.2."}}, "run_times": {"this_property": ["Our DFT code, r²SCAN single point (22 atoms, 50 k-points): 5 s on 4 vCPUs (AMD EPYC).", "Our DFT code, HSE06 single point with band energies (22 atoms, 3×3×3 k-mesh, bands at 2 k-points): 47 s on 16 vCPUs (AMD EPYC).", "Our DFT code, r²SCAN single point with band energies (22 atoms, 4×4×4 k-mesh, bands at 4 k-points): 7 s on 4 vCPUs (AMD EPYC).", "Our DFT code, r²SCAN DFPT Γ-point phonons, permittivity and Born charges with their ground state (22 atoms, 50 k-points, further k-points of its own for the field's response): 40 s on 16 vCPUs (AMD EPYC).", "pydefect, finite-size charge corrections, 14 runs: 2 to 3 s each on 4 vCPUs, summing to 31 s.", "Its runs, timed or not, include those on the perfect crystal, and the semilocal search for the defect's structures."]}}